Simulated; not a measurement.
{"formula": "CrThS3", "space_group": "Pnma", "property": "lattice thermal conductivity", "of": {"temperature_K": 300}, "method": {"name": "the phonons' Boltzmann equation with three-phonon, four-phonon and isotope scattering but none by spins, and wave-like tunnelling between branches, on forces from r²SCAN", "program": "The DFT code, phono3py 4.13 and FourPhonon 1.3, with our own scripts for the force constants", "known_error": "In our test of r²SCAN near 300 K on 44 crystals that are bonded in three dimensions, it lay typically 13% above single crystals' measured values and 50% above polycrystals', and one in ten was off by a factor of 2. None of those was a metal or a magnet, or held hydrogen."}, "notes": ["The crystal is taken as perfectly ordered, and any mixing of its elements on one kind of site, as in a solid solution, would usually lower the conductivity, and greatly if their masses differ widely.", "The conductivity is a mean over directions, for the perfect lattice as it is at 0 K, whether or not that survives to this temperature.", "The force constants were fitted to the forces in 36 randomly displaced supercells, with Born charges found by perturbation theory with PBEsol+U, on the crystal as relaxed in that, with a U of 2.8 eV on Cr.", "The strongest bonds set the cubic forces' share, which says little of a loosely held atom.", "The carriers' medians are weighted by the heat that each mode carries, and that of the free path needn't be the product of the other two. These medians follow whichever modes still carry the heat, so more scattering can raise them.", "Branches are counted from the lowest at each wavevector.", "The phonons' mesh has 315 wavevectors, and a listed mode's share of the heat is that of all its equivalent wavevectors together. The modes nearest Γ also stand for the longer waves that the mesh misses, so their shares, and those of the lowest frequencies, depend on the mesh. The four-phonon rates are sampled at random, so the lifetime and share of a mode that is scattered mostly that way can be far off.", "Tunnelling between branches is in the conductivity, and is left out of the shares of the heat and of the medians.", "An element's sites are numbered in the order in which the structure lists them.", "The heat capacity and the diffusivity too are the vibrations' alone.", "Wavevectors q are in the reciprocal axes of the conventional cell.", "The vibrations are calculated without spin–orbit coupling, which can shift them with such heavy atoms.", "The remaining notes are on the crystal's structure and ground state.", "r²SCAN can choose the wrong magnetic order, or give one to a crystal that really has none."], "caution": "The crystal's structure or ground state is in some doubt; see the notes after the results.", "values": {"conductivity_W_per_m_K": 1.6, "conductivity_by_axis_W_per_m_K": {"a": 1.4, "b": 1.9, "c": 1.3}, "isotopically_pure_conductivity_W_per_m_K": 1.6, "conductivity_in_100_nm_grains_W_per_m_K": 1.2, "conductivity_by_axis_within_one_100_nm_grain_W_per_m_K": {"a": 1.1, "b": 1.6, "c": 0.98}, "frequency_below_which_heat_is_carried_in_100_nm_grains_cm-1": {"50%": 48, "90%": 236}, "percent_of_heat_by_the_lowest_three_branches_in_100_nm_grains": 54, "lattice_thermal_diffusivity_mm2_per_s": 0.85, "isochoric_heat_capacity_MJ_per_m3_K": 1.83, "heat_carriers": {"median_free_path_nm": 18, "median_speed_km_per_s": 2.1, "median_lifetime_ps": 9.4, "percent_of_heat_capacity_that_carries_half_the_heat": 0.6}, "frequency_below_which_heat_is_carried_cm-1": {"50%": 36, "90%": 211}, "percent_of_heat_by_frequency_cm-1": {"0 to 50": 64, "50 to 100": 14, "100 to 150": 6, "150 to 200": 4, "200 to 250": 6, "250 to 300": 3, "over 300": 3}, "percent_of_heat_by_branch": {"1": 25, "2": 27, "3": 13, "4": 2, "5": 1, "6": 1, "7 to 60": 30}, "modes_that_carry_the_most_heat": [{"branch": 3, "at": "q = (0, 0, 1/9)", "equivalent_wavevectors": 2, "frequency_cm-1": 24, "speed_km_per_s": 3.8, "lifetime_ps": 40, "percent_of_heat": 4.4}, {"branch": 2, "at": "q = (0, 1/5, 0)", "equivalent_wavevectors": 2, "frequency_cm-1": 21, "speed_km_per_s": 2.7, "lifetime_ps": 44, "percent_of_heat": 3.4}, {"branch": 3, "at": "q = (0, 1/5, 0)", "equivalent_wavevectors": 2, "frequency_cm-1": 36, "speed_km_per_s": 4.5, "lifetime_ps": 17, "percent_of_heat": 3.4}, {"branch": 1, "at": "q = (1/7, 0, 0)", "equivalent_wavevectors": 2, "frequency_cm-1": 18, "speed_km_per_s": 2.8, "lifetime_ps": 41, "percent_of_heat": 2.8}, {"branch": 2, "at": "q = (1/7, 0, 0)", "equivalent_wavevectors": 2, "frequency_cm-1": 18, "speed_km_per_s": 2.8, "lifetime_ps": 41, "percent_of_heat": 2.8}, {"branch": 1, "at": "q = (0, 1/5, 1/9)", "equivalent_wavevectors": 4, "frequency_cm-1": 22, "speed_km_per_s": 2.1, "lifetime_ps": 37, "percent_of_heat": 2.7}, {"branch": 2, "at": "q = (1/7, 0, 1/9)", "equivalent_wavevectors": 4, "frequency_cm-1": 23, "speed_km_per_s": 2.6, "lifetime_ps": 29, "percent_of_heat": 2.7}, {"branch": 2, "at": "q = (0, 1/5, 1/9)", "equivalent_wavevectors": 4, "frequency_cm-1": 27, "speed_km_per_s": 2.6, "lifetime_ps": 24, "percent_of_heat": 2.7}], "heat_capacity_weighted_anharmonic_linewidth_percent_of_frequency": 3.3, "that_linewidth_without_four_phonon_scattering_percent": 2.1, "cubic_forces_at_classical_thermal_displacements_percent_of_harmonic": 17, "four_phonon_percent_of_heat_carrying_phonons_scattering": 20, "tunnelling_percent_of_conductivity": 15}, "structure": {"cell": {"a": 7.478, "b": 8.921, "c": 6.239}, "sites": [["Cr", "4a", 0, 0, 0], ["Th", "4c", 0.1166, 0.25, 0.452], ["S", "4c", 0.4599, 0.25, 0.6352], ["S", "8d", 0.1673, 0.5567, 0.6757]], "relaxed_in": "r²SCAN", "starting_structure": "a calculated one from the Materials Project"}, "ground_state": {"method": "r²SCAN", "program": "dft", "energy_above_hull_meV_per_atom": 0, "magnetic_order": "antiferromagnetic"}, "notes_on_the_results": {"notes": ["The forces are those of the antiferromagnetic state that was calculated, at 0 K. Its spins then have less symmetry than the crystal, so the fit averages the force constants over their domains, and misses the harmonic forces by 0.8%. Heat that the spins carry is left out, and so is their scattering of phonons. That scattering would lower the lattice's part, above all where the spins are disordered. In our test at 300 K, MnF₂, MnO and MnTe, and NiO and Fe₂O₃ with a U, came out at 0.7 to 1.4 times their measured conductivities, but Cr₂O₃ at 3.4 times.", "The conductivity would be 34% higher without four-phonon scattering, and unchanged in the relaxation-time approximation.", "Our own correction for the longest sound waves, which phono3py's mesh samples poorly, gives 14% of the conductivity.", "The grains' walls are taken to scatter every phonon. The conductivity in grains includes 0.23 W/(m K) of tunnelling, which was calculated again with the walls' scattering added to the modes' widths. The values by axis within one grain include tunnelling.", "Tunnelling isn't calculated again for the mean values without four-phonon scattering and with one isotope of each element, but is held at 0.23 W/(m K).", "By the fitted force constants, the lowest optical mode at Γ is 49 cm⁻¹, with 61% of its kinetic energy on Th and 35% on Cr; and the lowest mode of the waves that double the cell, at q = (0, 1/2, 0), is 42 cm⁻¹, moving the atoms mostly along c, with 74% of its kinetic energy on Th, 15% on S (11% on S2) and 10% on Cr. A mode can be low because its atoms are heavy, so these shares needn't show which atom is held most loosely.", "A separate calculation of its harmonic spectrum, by frozen waves, found no imaginary mode at its own wavevectors.", "The remaining notes are on the crystal's structure and ground state.", "In its magnetic order, a distortion shifts atoms by up to 0.03 Å, which is averaged out in the structure that is given.", "Without a U, the gap in r²SCAN of a compound with moments on an open d shell can be several times too narrow."]}, "run_times": {"this_property": ["Drawing of randomly displaced supercells: 2 s on 4 vCPUs (Intel Xeon).", "r²SCAN single point, 40 runs (spin-polarised): from 59 s (120 atoms, 3 k-points) to 9.5 min (200 atoms, 2×2×2 k-mesh) on 16 vCPUs (AMD EPYC), summing to 94 min.", "PBEsol+U single point, 2 runs (40 atoms, 12 k-points, spin-polarised): 29 to 35 s each on 4 vCPUs (AMD EPYC).", "PBEsol+U single point, 2 runs (40 atoms, spin-polarised): 28 s (48 k-points) and 38 s (64 k-points) on 16 vCPUs (AMD EPYC).", "PBEsol+U search for the lowest filling of the orbitals (40 atoms, 4 k-points, spin-polarised, light settings): 2.3 min on 4 vCPUs (AMD EPYC).", "PBEsol+U relaxation (40 atoms, 24 k-points, spin-polarised, 6 steps): 36 s on 16 vCPUs (AMD EPYC).", "PBEsol+U single point with band energies, 3 runs (40 atoms, 48 k-points, spin-polarised): from 79 s (bands at 22 k-points) to 2.1 min (bands at 63 k-points) on 16 vCPUs (AMD EPYC), summing to 5.1 min.", "PBEsol+U DFPT permittivity and Born charges with their ground state (40 atoms, 36 k-points, further k-points of its own for the field's response, spin-polarised): 4.1 min on 16 vCPUs (AMD EPYC).", "phono3py and FourPhonon, phonon Boltzmann transport with three-phonon scattering and randomly sampled four-phonon processes, after a fit of force constants to given forces (20 atoms, 315 three-phonon q-points): 5.2 min on 16 vCPUs (AMD EPYC).", "Together these used 29 vCPU-hours."]}}